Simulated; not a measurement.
{"formula": "C5H11Cl2O3V", "space_group": "P-1", "property": "band gap under pressure", "method": {"name": "r²SCAN+rVV10, from cells of slightly less and more volume with the shape and atoms relaxed, at 0 K", "program": "dft", "known_error": "In our tests of r²SCAN on nine mostly stiff crystals without moments, the gap's dE/d ln V was on average 1.0 eV from the measured one and its dE/dP 7 meV per GPa, though a soft crystal's error per GPa can be many times that."}, "notes": ["Its molecules, chains or layers are only weakly bound to one another, so the modulus, and any slope per GPa, is rough.", "The remaining notes are on the crystal's structure and ground state.", "In a crystal of molecules, the gap in r²SCAN+rVV10 was typically 35 to 45% narrower than by G₀W₀ in our tests."], "caution": "Some of these results are doubtful; see the notes after them.", "structure": {"cell": {"a": 7.136, "b": 7.189, "c": 9.265, "alpha": 102.52, "beta": 96.58, "gamma": 109.13}, "sites": [["V", "2i", 0.1065, 0.2598, 0.1441], ["H", "2i", 0.1145, 0.7217, 0.4931], ["H", "2i", 0.1124, 0.0444, 0.6607], ["H", "2i", 0.145, 0.4726, 0.6789], ["H", "2i", 0.2559, 0.9433, 0.444], ["H", "2i", 0.2489, 0.4724, 0.8635], ["H", "2i", 0.3826, 0.8176, 0.539], ["H", "2i", 0.3931, 0.8409, 0.9457], ["H", "2i", 0.437, 0.7852, 0.7591], ["H", "2i", 0.4238, 0.267, 0.8547], ["H", "2i", 0.4562, 0.2828, 0.6706], ["H", "2i", 0.4337, 0.8609, 0.2414], ["C", "2i", 0.1816, 0.5535, 0.7993], ["C", "2i", 0.2493, 0.8606, 0.5303], ["C", "2i", 0.2416, 0.9963, 0.6776], ["C", "2i", 0.3204, 0.7739, 0.8267], ["C", "2i", 0.4333, 0.1818, 0.7449], ["O", "2i", 0.0038, 0.4528, 0.1564], ["O", "2i", 0.1915, 0.8796, 0.7881], ["O", "2i", 0.3019, 0.3528, 0.0808], ["Cl", "2i", 0.1041, 0.9157, 0.1103], ["Cl", "2i", 0.2519, 0.3232, 0.3868]], "relaxed_in": "r²SCAN+rVV10", "starting_structure": "a measured one from the Crystallography Open Database"}, "values": {"gap_slope_with_pressure_meV_per_GPa": -4.7, "gap_slope_with_log_volume_eV": 0.06, "least_direct_gap_slope_with_log_volume_eV": 0.09, "hydrostatic_bulk_modulus_GPa": 13.6}, "ground_state": {"method": "r²SCAN+rVV10", "program": "dft", "energy_above_hull_meV_per_atom": 148, "band_gap_eV": 2.19, "magnetic_order": "none"}, "notes_on_the_results": {"notes": ["With 2% less and more volume (steps of 0.02 in ln V), and the shape and atoms relaxed, the pressure changes by +0.30 and −0.25 GPa, which is a bulk modulus of 13.6 GPa. Each 1% of volume changes a by 0.29%, b by 0.32% and c by 0.35%, and the angles too.", "The r²SCAN+rVV10 gap changes by −1 meV when squeezed and by +2 meV when stretched, so dE/d ln V is 0.06 eV and dE/dP is −4.7 meV per GPa.", "The least direct gap changes by −1 meV when squeezed and by +2 meV when stretched, so its dE/d ln V is 0.09 eV and its dE/dP is −6.5 meV per GPa.", "A slope of under 1 eV in the volume is within the method's error, so even its sign is unsure.", "The remaining notes are on the crystal's structure and ground state.", "Its volume ends 6% smaller than in the measured structure from which it began. The calculation leaves out thermal and zero-point expansion."]}, "run_times": {"this_property": ["r²SCAN+rVV10 relaxation in a fixed cell, 11 runs (44 atoms, 100 k-points): from 21 s (1 step) to 2.0 min (9 steps) on 16 vCPUs, summing to 12 min.", "r²SCAN+rVV10 single point with band energies, 3 runs (44 atoms, bands at 53 k-points): from 9 s (24 k-points) to 28 s (36 k-points) on 16 vCPUs, summing to 50 s.", "Together these used 3.5 vCPU-hours."]}}